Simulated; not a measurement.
{"formula": "MnPO4", "space_group": "C2/c", "property": "magnetic ground state among collinear orders", "method": {"name": "r²SCAN+U (U = 1.7 eV on Mn)", "program": "dft", "known_error": "On oxides and halides with a U in our tests, it told rightly whether a magnet has a net moment or is an antiferromagnet in 158 of 184, missed measured ordered moments by 0.3 μB on average, and gave an order to 10 of 11 that really have none. Its competing phases and elements may have used one too. Put on one zero, their energies agreed within 0.13 meV per atom in nine of ten, but about one magnetic run in fifty ended in another state."}, "notes": ["The moments are spins alone, and a site's is that within a sphere whose radius is about 0.4 of its atom's shortest bond.", "In our tests on oxides, the gap in r²SCAN with a U missed measured ones by 0.5 eV on average, and was about as often too wide as too narrow."], "caution": "Some of these results are doubtful; see the notes after them.", "structure": {"cell": {"a": 5.284, "b": 7.711, "c": 6.525, "beta": 95.71}, "sites": [["Mn", "4a", 0, 0, 0], ["P", "4e", 0, 0.3463, 0.25], ["O", "8f", 0.0032, 0.2389, 0.0546], ["O", "8f", 0.2401, 0.4643, 0.2676]], "relaxed_in": "r²SCAN+U (U = 1.7 eV on Mn)", "starting_structure": "a calculated one from the Alexandria database"}, "values": {"magnetic_order": "ferromagnetic", "kind_of_order_is_decided_in_this_method": true, "net_moment_μB_per_formula_unit": 4.0, "magnetisation_T": 0.7, "site_moments_μB": {"Mn": 3.32}, "list_of_orders": [{"order": "parallel spins", "energy_meV_per_magnetic_atom": 0}, {"order": "spins opposed in none of the Mn–Mn pairs at 3.26 Å and 1/4 at 4.67 Å", "energy_meV_per_magnetic_atom": 2.6}, {"order": "spins opposed in none of the Mn–Mn pairs at 3.26 Å and half at 4.67 Å", "energy_meV_per_magnetic_atom": 5.1}, {"order": "spins opposed in half of the Mn–Mn pairs at 3.26 Å and none at 4.67 Å", "energy_meV_per_magnetic_atom": 5.1}, {"order": "spins opposed in all of the Mn–Mn pairs at 3.26 Å and all at 4.67 Å", "energy_meV_per_magnetic_atom": 5.2}]}, "ground_state": {"method": "r²SCAN+U", "program": "dft", "energy_above_hull_meV_per_atom": 0}, "notes_on_the_results": {"notes": ["By their coarse meshes of k-points, the list's energies can be several meV off.", "This is the lowest state found from ten collinear starts. The list's distances and energies, per Mn, are from rougher runs with fewer k-points, on the structure relaxed from parallel spins. With the two compared states relaxed and with the full k-points, the best other state of short period lies 5.0 meV per Mn higher. An order that turns over less often, as with two layers up and two down, lies closer to parallel spins, at +2.6 meV per Mn with the full k-points, but isn't counted as the best other state. The gap depends on the magnetic order: on the k-points of the final runs in r²SCAN+U, an order with opposed spins at +5.0 meV per Mn has a gap about 0.4 eV wider than the given order's. The list leaves out further states, from +5.7 up.", "The electrons with a U may settle in several states, and this is the lowest that a search found in this cell."]}}